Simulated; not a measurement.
{"formula": "Ba2SiTe4", "space_group": "P2_1/m", "property": "quasiparticle band gap", "method": {"name": "G₀W₀ from r²SCAN, without phonons or spin–orbit coupling, but for the values that name the coupling", "program": "dft", "known_error": "In our tests on 16 semiconductors with heavy atoms, none an oxide, G₀W₀ from r²SCAN missed the measured band gap by 0.2 eV on average without spin–orbit coupling, and by 0.13 with it."}, "notes": ["Those differ slightly, which adds to the error of any difference between the runs, and can by itself fail a check.", "For the gap with spin–orbit coupling, each band edge is moved as the coupling moves it in r²SCAN.", "The DFT code gives the quasiparticle levels, and our own scripts extrapolate them in plane waves and k-points and interpolate them onto a denser mesh of k-points.", "Coordinates of k are in the reciprocal axes of the conventional cell."], "caution": "The crystal's structure or ground state is in some doubt; see the notes after the results.", "structure": {"cell": {"a": 7.491, "b": 7.601, "c": 9.634, "beta": 108.84}, "sites": [["Ba", "2e", 0.2176, 0.25, 0.0497], ["Ba", "2e", 0.2785, 0.25, 0.575], ["Si", "2e", 0.7911, 0.25, 0.2077], ["Te", "2e", 0.5924, 0.25, 0.3738], ["Te", "2e", 0.6257, 0.25, 0.9354], ["Te", "4f", 0.0093, 0.5076, 0.2702]], "relaxed_in": "r²SCAN+rVV10", "starting_structure": "a calculated one from the Materials Project"}, "values": {"band_gap_eV": 2.32, "gap_type": "indirect, but nearly direct", "valence_top_at": "Γ", "conduction_bottom_at": "zone-boundary point k = (0.5, 0, 0)", "least_direct_gap_eV": 2.37, "least_direct_gap_at": "Γ", "numerical_error_eV": 0.06, "quasiparticle_weight_at_valence_top": 0.78, "quasiparticle_weight_at_conduction_bottom": 0.79, "gap_between_the_same_states_in_r²SCAN_eV": 1.44, "gap_between_the_same_states_with_bare_exchange_eV": 6.6, "band_gap_with_spin_orbit_eV": 2.17, "least_direct_gap_with_spin_orbit_eV": 2.22}, "ground_state": {"method": "r²SCAN+rVV10", "program": "dft", "energy_above_hull_meV_per_atom": 3, "band_gap_eV": 1.41, "band_gap_with_spin_orbit_eV": 1.27, "magnetic_order": "none"}, "notes_on_the_results": {"notes": ["G₀W₀ starts from r²SCAN without rVV10, whose gap on this structure is 1.44 eV.", "On 16 k-points, with the screening and the empty bands cut off at 100 eV, G₀W₀'s gap is an unconverged 2.19 eV. Extrapolating the mesh, from 8 and 16 points, changes that by +0.01 eV. Extrapolating the basis, by runs with harder PAW files and cutoffs of up to 260 eV on a coarser mesh, and by a remainder that is fitted to higher cutoffs in small cells, changes it by +0.12 eV. The numerical error is about ±0.06 eV, mostly from the basis.", "The remaining notes are on the crystal's structure and ground state.", "Learned potentials relaxed some other structures of this formula and put them higher, and DFT didn't calculate them, so one may still be lower."]}, "run_times": {"this_property": ["G₀W₀@r²SCAN quasiparticle energies with their ground state, 2 runs (14 atoms, 1,267 bands, 100 eV screening cutoff): 31 s (8 k-points) and 55 s (16 k-points) on 16 vCPUs (AMD EPYC).", "G₀W₀@r²SCAN quasiparticle energies with their ground state (14 atoms, 2 k-points, 1,267 bands, 100 eV screening cutoff): 34 s on 4 vCPUs (Intel Xeon).", "G₀W₀@r²SCAN quasiparticle energies with their ground state, 2 runs (14 atoms, 2 k-points): 96 s (1,356 bands, 105 eV screening cutoff) and 4.2 min (2,586 bands, 165 eV screening cutoff) on 16 vCPUs (AMD EPYC).", "G₀W₀@r²SCAN quasiparticle energies with their ground state (14 atoms, 2 k-points, 5,030 bands, 260 eV screening cutoff): 22 min on 60 vCPUs (AMD EPYC).", "r²SCAN+rVV10 single point with band energies (14 atoms, 3×3×3 k-mesh, bands at 1 k-point): 15 s on 4 vCPUs (AMD EPYC).", "r²SCAN single point, 2 runs (14 atoms): 10 s (3×3×3 k-mesh) and 87 s (72 k-points) on 4 vCPUs.", "r²SCAN single point with band energies, 2 runs (14 atoms, 3×3×3 k-mesh): 12 s (bands at 10 k-points) and 41 s (bands at 55 k-points) on 4 vCPUs.", "r²SCAN+SOC single point with band energies (14 atoms, 3×3×3 k-mesh, with a search for the band edges over many further k-points): 31 s on 16 vCPUs (AMD EPYC).", "Together these used 25 vCPU-hours."]}}